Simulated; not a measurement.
{"formula": "NaYCu2Sb2", "space_group": "P-3m1", "property": "plasma frequency and Fermi velocity", "method": {"name": "r²SCAN", "program": "The DFT code and BoltzTraP2 26.3.1", "known_error": "In our tests on 28 metals, its plasma frequencies missed the measured ones by 13% in the median and were mostly too high, most of all in the magnets Fe and FeSn, at 1.7 and 2.6 times the measured."}, "notes": ["BoltzTraP2 interpolated the bands from 444 irreducible k-points. The sums over the Fermi surface are at 300 K, without spin–orbit coupling. The plasma frequency is Drude's, unscreened. All electrons are taken to have one mean free path λ, which isn't calculated. Correlations that make electrons heavier are left out."], "structure": {"cell": {"a": 4.391, "c": 8.289}, "sites": [["Na", "1a", 0, 0, 0], ["Y", "1b", 0, 0, 0.5], ["Cu", "2d", "1/3", "2/3", 0.2819], ["Sb", "2d", "1/3", "2/3", 0.7375]], "relaxed_in": "r²SCAN", "starting_structure": "a calculated one from the Open Quantum Materials Database"}, "values": {"plasma_frequency_eV": 2.34, "rms_fermi_velocity_1e5_m_per_s": 5.92, "resistivity_times_mean_free_path_1e-16_ohm_m2": 57.8, "lowest_plasma_frequency_eV": 1.13, "highest_plasma_frequency_eV": 2.75, "resistivity_times_mean_free_path_along_best_axis_1e-16_ohm_m2": 44.1, "resistivity_times_mean_free_path_along_worst_axis_1e-16_ohm_m2": 151}, "ground_state": {"method": "r²SCAN", "program": "dft", "energy_above_hull_meV_per_atom": 1, "magnetic_order": "none"}, "notes_on_the_results": {"notes": ["The plasma frequency is 2.75 eV in the ab plane and 1.13 along c, with a root mean square of 2.34. On their own k-mesh, these sums have 0.14 states per eV and atom at the Fermi level.", "The resistivity times λ is 44.1 × 10⁻¹⁶ Ω m² in the ab plane and 151 along c, with a harmonic mean of 57.8."]}, "run_times": {"this_property": ["r²SCAN single point with band energies, 2 runs (6 atoms, 375 k-points): 15 s (bands at 76 k-points) and 29 s (bands at 192 k-points) on 4 vCPUs (Intel Xeon).", "r²SCAN single point with band energies, 3 runs (6 atoms, 375 k-points): from 7 s (bands at 320 k-points) to 11 s (bands at 444 k-points) on 16 vCPUs (Intel Xeon), summing to 26 s.", "BoltzTraP2, band interpolation and Boltzmann transport, 3 runs (6 atoms, 3 bands): from 3 s (76 irreducible k-points) to 4 s (444 irreducible k-points) on 4 vCPUs (Intel Xeon), summing to 11 s.", "Together these used 11 vCPU-minutes."]}}